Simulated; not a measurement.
{"formula": "BaGeS3", "space_group": "P2_1/c", "property": "electric field gradients and quadrupole couplings", "method": {"name": "r²SCAN+rVV10", "program": "dft", "known_error": "In our tests on 74 crystals, 83 quadrupole couplings of various elements lay typically 10% from the measured ones, and within 25% four times in five, though small ones can be far off."}, "notes": ["The gradients are for atoms at rest. Vzz is the tensor's principal value of largest size. A coupling is the size of eQVzz/h, for the isotope's tabulated quadrupole moment Q (Stone, IAEA, INDC(NDS)-0833, 2021). A site's number counts its element's sites in the structure's order.", "The remaining notes are on the crystal's structure and ground state.", "A crystal with this formula and space group has been made, but this one began from another, predicted structure, and needn't have the same arrangement of atoms.", "The gap in r²SCAN+rVV10 is typically 20 to 30% too narrow, by our tests."], "caution": "The crystal's structure or ground state is in some doubt; see the notes after the results.", "values": {"sites": {"Ba": {"Vzz_1e21_V_per_m2": -5.3, "asymmetry": 0.33, "isotope": "137Ba", "quadrupole_coupling_size_MHz": 30.3, "highest_NQR_line_MHz": 15.4}, "Ge": {"Vzz_1e21_V_per_m2": 8.12, "asymmetry": 0.77, "isotope": "73Ge", "quadrupole_coupling_size_MHz": 38.5, "highest_NQR_line_MHz": 6.1}, "S1": {"Vzz_1e21_V_per_m2": 15.0, "asymmetry": 0.32, "Vzz_axis": "towards a neighbouring Ge", "isotope": "33S", "quadrupole_coupling_size_MHz": 25.2, "highest_NQR_line_MHz": 12.8}, "S2": {"Vzz_1e21_V_per_m2": 15.8, "asymmetry": 0.06, "Vzz_axis": "towards a neighbouring Ge", "isotope": "33S", "quadrupole_coupling_size_MHz": 26.4, "highest_NQR_line_MHz": 13.2}, "S3": {"Vzz_1e21_V_per_m2": -13.2, "asymmetry": 0.75, "Vzz_axis": "at 89° to its shortest bond (to Ge)", "isotope": "33S", "quadrupole_coupling_size_MHz": 22.1, "highest_NQR_line_MHz": 12.1}}}, "structure": {"cell": {"a": 6.077, "b": 6.86, "c": 12.08, "beta": 98.88}, "sites": [["Ba", "4e", 0.1251, 0.1669, 0.1533], ["Ge", "4e", 0.4254, 0.6761, 0.0701], ["S", "4e", 0.0845, 0.7017, 0.1031], ["S", "4e", 0.3782, 0.078, 0.8598], ["S", "4e", 0.4207, 0.6221, 0.8825]], "relaxed_in": "r²SCAN+rVV10", "starting_structure": "a calculated one from the Alexandria database"}, "ground_state": {"method": "r²SCAN+rVV10", "program": "dft", "energy_above_hull_meV_per_atom": 37, "magnetic_order": "none"}, "notes_on_the_results": {"notes": ["By Löwdin's projections, S1's p orbital along the axis of Vzz holds 1.28 electrons, and the two across it 1.70 each on average; S2's p orbital along the axis of Vzz holds 1.28 electrons, and the two across it 1.70 each on average; S3's p orbital along the axis of Vzz holds 1.74 electrons, and the two across it 1.39 each on average. These counts move charge from anions to cations, so they compare only between sites with like neighbours, and to about 0.03 electron. In our tests such counts followed large changes of a gradient, but not always those of about 10%.", "The remaining notes are on the crystal's structure and ground state.", "The crystal's relaxation moved far from the starting structure.", "The crystal lies 37 meV per atom above another structure of this formula, one from the Materials Project in space group P2_1/c too but with its atoms arranged differently."]}, "run_times": {"this_property": ["r²SCAN+rVV10 single point with electric field gradients (20 atoms, 90 k-points): 15 s on 16 vCPUs (AMD EPYC).", "r²SCAN+rVV10 single point (20 atoms, 90 k-points): 19 s on 16 vCPUs (AMD EPYC).", "Together these used 9.1 vCPU-minutes."]}}